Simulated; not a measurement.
{"material": "amorphous SiO₂/largely crystalline HfO₂ with an oxide layer of 75% Ge and 25% Po", "family": "dipole layers between amorphous silica and largely crystalline hafnia", "design": {"dopant": "Po", "codopant": "Ge", "share": 75}, "added_cations_1e14_per_cm2": {"Ge": 5.44, "Po": 1.81}, "method": "Learned potentials made this structure. NEP89 quenched the two films, and PET-MAD relaxed them, and then, with every mass set to 25 u, melted the middle of the stack at 5000 K, held it at 3200 K for 4.5 ps, cooled it to 1400 K in 9 ps and then to 100 K, and relaxed it. r²SCAN at 500 eV (PAW, Γ point, dipole correction) then relaxed it for up to 12 steps, towards 0.12 eV/Å. Atoms tagged 0 stayed where the potentials put them, and those tagged 2 moved as one body. The undoped stacks' and crystalline oxides' values were calculated beforehand in the DFT code, with the same PAW files. A threshold shift is the vacuum step of a blank, which is the same stack with a layer of HfO₂, less this stack's.", "check_against_measurements": "This method missed its check: for six elements, differences between mean shifts were 0.32 V off, where 0.25 was allowed and predicting no change gives 0.44. That supports a large change's direction, and not its size. The other quantities are unchecked. No measured shift was compared for Ge. No measured shift was compared for Po.", "limits": "There is no silicon channel, gate metal or fixed charge, and the layer was put at the interface by hand. The potentials have no explicit long-range electrostatics. PET-MAD's energies favour large dipoles more than r²SCAN's do, so it probably exaggerates differences between layers. The slab's free faces can set its gap. The melt's height is fixed by an assumed volume for each oxide, which the added thickness mostly repeats.", "note": "This is one small glass. Its step scatters from glass to glass by 0.6 to 1.2 V, depending on the layer, so only the mean of many is a prediction. A state's shares are as the DFT code divides it among the atoms, and another division would give other shares.", "zero_of_the_shifts": "The blank only adds HfO₂ to HfO₂, which should shift nothing, yet its vacuum step lies 0.26 ± 0.05 V from that of the stack with no layer, for an unknown cause. So the zero of these shifts is unsure by about that much, and those from the blank were mostly more negative than the measured ones.", "threshold_shift_of_all_cells_V": {"mean": -0.609, "standard_error": 0.074, "cells": 126, "mean_from_the_stack_with_no_layer": -0.348}, "r2SCAN": {"vacuum_step_hafnia_less_silica_eV": -1.975, "slab_gap_eV": 2.736, "highest_filled_state_shares": {"Si": 0.03, "O": 0.94, "Hf": 0.0, "Ge": 0.0, "Po": 0.03}, "lowest_empty_state_shares": {"Si": 0.01, "O": 0.46, "Hf": 0.03, "Ge": 0.1, "Po": 0.4}, "threshold_shift_V": 0.734, "largest_force_left_eV_per_angstrom": 0.033, "dopants": {"Ge": {"effective_coordination_number": 4.27, "oxygen_bond_angstrom": 1.786, "share_of_its_oxygens_on_Si": 0.18, "share_of_its_oxygens_on_Hf": 0.68}, "Po": {"effective_coordination_number": 3.77, "oxygen_bond_angstrom": 2.106, "share_of_its_oxygens_on_Si": 0.62, "share_of_its_oxygens_on_Hf": 0.12}}, "Si_O_Si_bridges": 43, "oxygens_on_one_Si": 10, "O_O_bonds": 0}, "structure_from_the_learned_potentials": {"cell_angstrom": [10.5, 10.5, 29.0], "elements": "Si Si O O O O Si Si O Si Si Si O O Si O O O O O Si Si Si O Si Si O O Si Si O Si O O O O O Si Si O O O O O O O O O O O Si O Si O O O Si O O O Si O O O O O O O O Si Si O O O O O Hf Hf Hf O O O Hf O O O O O Hf O Hf O Hf O O O O Hf O O Hf O Hf Hf Hf O O Hf Hf O Hf O O O O O Hf O O O O O Hf Hf Hf O Hf O Hf O O O O O O Hf O O O O O Hf O Hf O Ge O O O Po Ge O O O Po Ge O O Ge O O Ge O O Ge O O O", "tags": "111011101000100000101010100111110001000011100110010010100101111001100101112111111212122221212121122212221112112222121112212121122211112222221121111111111111111111111111", "positions_angstrom": [[0.499, 3.533, 11.207], [8.084, 1.05, 8.994], [1.947, 5.914, 9.655], [2.651, 1.291, 7.081], [4.558, 9.686, 16.126], [1.316, 7.594, 11.603], [4.025, 0.01, 10.128], [8.625, 1.405, 5.972], [5.866, 6.306, 11.446], [2.862, 2.906, 7.012], [1.826, 6.92, 8.365], [10.411, 3.842, 5.922], [3.299, 5.951, 11.961], [6.499, 3.457, 7.245], [7.624, 4.631, 7.289], [4.256, 3.054, 6.09], [7.015, 5.874, 6.465], [8.949, 10.359, 5.549], [3.883, 1.627, 10.007], [7.37, 8.236, 5.424], [9.803, 0.755, 11.409], [3.783, 0.12, 7.119], [3.391, 3.136, 9.978], [3.461, 9.398, 6.088], [7.305, 7.085, 11.357], [7.291, 8.768, 8.63], [8.755, 1.414, 7.615], [5.083, 4.407, 13.195], [9.019, 4.683, 14.992], [8.363, 4.578, 10.364], [9.9, 8.029, 14.125], [8.37, 7.498, 14.13], [2.096, 7.242, 5.219], [6.136, 8.044, 7.74], [7.091, 1.838, 5.486], [7.635, 8.1, 15.506], [9.135, 4.276, 6.835], [0.604, 6.722, 5.706], [6.324, 7.329, 6.276], [3.176, 3.6, 8.47], [9.102, 3.297, 14.158], [0.034, 2.134, 11.919], [7.068, 2.129, 9.652], [7.843, 4.937, 8.853], [9.776, 2.42, 5.34], [7.351, 8.093, 10.089], [1.375, 8.357, 9.142], [1.421, 3.504, 6.505], [3.222, 7.095, 7.541], [9.841, 3.914, 10.142], [3.409, 7.758, 6.063], [8.639, 8.682, 7.671], [4.731, 5.216, 11.823], [4.869, 7.239, 5.554], [2.798, 9.774, 10.916], [10.0, 7.893, 5.441], [8.78, 8.806, 6.022], [0.25, 9.922, 11.344], [7.026, 10.352, 8.878], [7.503, 3.736, 11.465], [1.821, 6.093, 11.301], [7.574, 7.883, 12.768], [1.956, 3.154, 10.66], [5.224, 0.85, 6.894], [3.758, 9.966, 8.58], [0.833, 4.961, 11.964], [4.536, 4.052, 10.686], [0.204, 5.249, 5.085], [0.657, 6.54, 7.323], [1.41, 8.945, 10.693], [5.748, 2.313, 6.373], [9.423, 0.869, 9.848], [1.7, 1.043, 18.269], [6.44, 2.381, 20.307], [7.929, 2.481, 23.909], [7.441, 4.257, 18.817], [5.559, 7.819, 19.689], [5.528, 4.143, 19.812], [7.393, 0.77, 19.3], [2.513, 6.555, 17.163], [5.283, 4.637, 17.752], [2.679, 5.986, 23.903], [2.205, 7.751, 19.046], [10.37, 2.484, 23.852], [0.978, 9.248, 20.148], [7.931, 5.98, 23.904], [2.672, 9.485, 23.907], [10.324, 7.737, 21.895], [9.075, 7.733, 23.482], [3.764, 3.363, 19.68], [6.488, 9.481, 22.382], [8.974, 6.088, 20.343], [9.076, 0.73, 23.484], [1.592, 6.024, 20.228], [7.602, 4.228, 22.092], [1.948, 8.976, 17.443], [10.472, 5.22, 15.496], [3.822, 0.732, 23.482], [5.075, 0.731, 21.897], [7.604, 0.729, 22.096], [2.009, 4.104, 19.669], [5.075, 7.73, 21.895], [3.823, 7.734, 23.479], [3.825, 4.233, 23.484], [0.214, 0.722, 19.681], [6.462, 9.587, 20.232], [4.905, 0.776, 14.158], [1.239, 5.986, 22.376], [5.938, 1.007, 16.01], [6.198, 6.019, 20.343], [6.489, 5.98, 22.381], [7.603, 7.732, 22.094], [5.075, 4.232, 21.899], [10.326, 0.732, 21.896], [3.958, 6.464, 19.101], [10.372, 5.985, 23.849], [2.153, 2.357, 16.497], [2.124, 4.064, 17.626], [1.052, 2.512, 20.348], [2.353, 7.736, 22.088], [2.354, 0.736, 22.091], [3.842, 9.064, 19.283], [6.488, 2.478, 22.382], [9.041, 4.169, 19.984], [1.236, 9.486, 22.377], [9.05, 1.982, 19.594], [3.307, 10.313, 17.761], [10.367, 9.486, 23.851], [1.239, 2.484, 22.379], [2.678, 2.485, 23.908], [7.71, 7.753, 18.599], [7.848, 1.08, 15.305], [9.072, 9.979, 19.366], [0.156, 2.162, 16.127], [5.114, 9.481, 23.85], [9.076, 4.23, 23.479], [5.12, 2.481, 23.856], [5.121, 5.985, 23.855], [7.924, 9.482, 23.915], [2.354, 4.234, 22.092], [2.285, 0.486, 15.563], [0.734, 5.562, 17.23], [10.325, 4.23, 21.894], [9.484, 7.883, 19.772], [5.392, 10.422, 10.985], [7.022, 8.381, 17.099], [2.459, 9.071, 13.94], [8.178, 4.499, 16.38], [4.578, 5.81, 15.54], [0.683, 9.402, 15.065], [4.578, 4.193, 14.841], [4.102, 1.584, 17.046], [0.155, 7.241, 18.293], [10.269, 0.431, 14.033], [6.579, 1.791, 11.601], [4.294, 6.128, 17.268], [8.298, 0.716, 12.127], [5.484, 7.539, 17.509], [3.644, 10.194, 14.664], [3.062, 3.385, 15.05], [8.503, 6.031, 11.098], [6.81, 3.762, 17.154], [8.318, 5.875, 14.17], [6.772, 10.101, 17.466], [9.423, 1.737, 14.937], [5.893, 3.196, 15.587], [10.454, 4.423, 18.688], [6.806, 2.04, 17.665]]}, "structure_after_r2SCAN": {"cell_angstrom": [10.5, 10.5, 29.0], "elements": "Si Si O O O O Si Si O Si Si Si O O Si O O O O O Si Si Si O Si Si O O Si Si O Si O O O O O Si Si O O O O O O O O O O O Si O Si O O O Si O O O Si O O O O O O O O Si Si O O O O O Hf Hf Hf O O O Hf O O O O O Hf O Hf O Hf O O O O Hf O O Hf O Hf Hf Hf O O Hf Hf O Hf O O O O O Hf O O O O O Hf Hf Hf O Hf O Hf O O O O O O Hf O O O O O Hf O Hf O Ge O O O Po Ge O O O Po Ge O O Ge O O Ge O O Ge O O O", "tags": "111011101000100000101010100111110001000011100110010010100101111001100101112111111212122221212121122212221112112222121112212121122211112222221121111111111111111111111111", "positions_angstrom": [[0.472, 3.503, 11.204], [8.094, 1.038, 8.988], [1.935, 5.898, 9.645], [2.651, 1.291, 7.081], [4.516, 9.698, 15.974], [1.305, 7.567, 11.604], [4.015, -0.008, 10.128], [8.625, 1.405, 5.972], [5.828, 6.31, 11.387], [2.862, 2.906, 7.012], [1.826, 6.92, 8.365], [10.411, 3.842, 5.922], [3.276, 5.92, 11.95], [6.499, 3.457, 7.245], [7.624, 4.631, 7.289], [4.256, 3.054, 6.09], [7.015, 5.874, 6.465], [8.949, 10.359, 5.549], [3.865, 1.612, 10.043], [7.37, 8.236, 5.424], [9.793, 0.724, 11.411], [3.783, 0.12, 7.119], [3.363, 3.116, 9.969], [3.461, 9.398, 6.088], [7.274, 7.075, 11.325], [7.291, 8.768, 8.63], [8.755, 1.414, 7.615], [5.094, 4.392, 13.133], [9.001, 4.688, 14.88], [8.316, 4.561, 10.371], [9.897, 8.019, 14.03], [8.363, 7.507, 14.044], [2.096, 7.242, 5.219], [6.136, 8.044, 7.74], [7.091, 1.838, 5.486], [7.666, 8.13, 15.429], [9.135, 4.276, 6.835], [0.604, 6.722, 5.706], [6.324, 7.329, 6.276], [3.176, 3.6, 8.47], [9.114, 3.303, 14.051], [0.047, 2.093, 11.924], [7.087, 2.123, 9.641], [7.843, 4.937, 8.853], [9.776, 2.42, 5.34], [7.359, 8.088, 10.077], [1.371, 8.347, 9.146], [1.421, 3.504, 6.505], [3.222, 7.095, 7.541], [9.782, 3.863, 10.175], [3.409, 7.758, 6.063], [8.639, 8.682, 7.671], [4.713, 5.206, 11.774], [4.869, 7.239, 5.554], [2.79, 9.753, 10.919], [10.0, 7.893, 5.441], [8.78, 8.806, 6.022], [0.239, 9.888, 11.362], [7.026, 10.352, 8.878], [7.42, 3.738, 11.455], [1.801, 6.067, 11.286], [7.521, 7.902, 12.721], [1.916, 3.137, 10.623], [5.224, 0.85, 6.894], [3.758, 9.966, 8.58], [0.813, 4.933, 11.951], [4.512, 4.031, 10.662], [0.204, 5.249, 5.085], [0.657, 6.54, 7.323], [1.403, 8.922, 10.698], [5.748, 2.313, 6.373], [9.428, 0.831, 9.846], [1.674, 1.021, 18.152], [6.444, 2.381, 20.201], [7.936, 2.476, 23.797], [7.438, 4.244, 18.704], [5.56, 7.81, 19.573], [5.522, 4.138, 19.7], [7.376, 0.77, 19.194], [2.477, 6.537, 17.085], [5.277, 4.657, 17.652], [2.686, 5.98, 23.791], [2.185, 7.746, 18.942], [10.377, 2.478, 23.74], [0.972, 9.243, 20.04], [7.938, 5.974, 23.792], [2.679, 9.479, 23.794], [10.331, 7.731, 21.783], [9.082, 7.728, 23.37], [3.751, 3.382, 19.567], [6.495, 9.475, 22.27], [8.94, 6.083, 20.248], [9.083, 0.725, 23.372], [1.58, 6.02, 20.116], [7.608, 4.222, 21.98], [1.914, 8.965, 17.316], [10.449, 5.24, 15.388], [3.829, 0.727, 23.37], [5.081, 0.726, 21.785], [7.61, 0.723, 21.984], [1.99, 4.1, 19.556], [5.082, 7.725, 21.783], [3.829, 7.728, 23.367], [3.832, 4.228, 23.371], [0.197, 0.715, 19.57], [6.459, 9.582, 20.126], [4.84, 0.835, 14.037], [1.246, 5.98, 22.264], [5.894, 1.023, 15.897], [6.189, 6.015, 20.23], [6.496, 5.974, 22.269], [7.609, 7.727, 21.982], [5.081, 4.226, 21.787], [10.333, 0.727, 21.784], [3.948, 6.472, 19.003], [10.378, 5.98, 23.737], [2.114, 2.351, 16.387], [2.083, 4.051, 17.514], [1.053, 2.498, 20.234], [2.359, 7.731, 21.976], [2.36, 0.73, 21.978], [3.819, 9.058, 19.164], [6.494, 2.473, 22.27], [9.025, 4.161, 19.886], [1.243, 9.48, 22.264], [9.038, 1.975, 19.486], [3.283, 10.298, 17.641], [10.373, 9.48, 23.739], [1.246, 2.479, 22.266], [2.684, 2.479, 23.796], [7.664, 7.759, 18.495], [7.799, 1.12, 15.202], [9.055, 9.977, 19.245], [0.102, 2.15, 16.067], [5.12, 9.475, 23.737], [9.082, 4.224, 23.367], [5.126, 2.475, 23.744], [5.128, 5.979, 23.743], [7.931, 9.476, 23.802], [2.36, 4.229, 21.98], [2.241, 0.486, 15.457], [0.694, 5.557, 17.126], [10.332, 4.225, 21.781], [9.452, 7.873, 19.664], [5.389, 10.402, 10.971], [6.982, 8.386, 16.988], [2.41, 9.091, 13.82], [8.163, 4.474, 16.262], [4.503, 5.796, 15.442], [0.673, 9.372, 14.962], [4.529, 4.182, 14.751], [4.064, 1.577, 16.958], [0.121, 7.238, 18.197], [10.211, 0.393, 14.001], [6.57, 1.766, 11.565], [4.264, 6.123, 17.168], [8.279, 0.726, 12.11], [5.448, 7.54, 17.374], [3.595, 10.23, 14.528], [3.018, 3.359, 14.928], [8.471, 6.016, 11.105], [6.792, 3.759, 17.046], [8.283, 5.888, 14.091], [6.717, 10.1, 17.358], [9.39, 1.745, 14.853], [5.843, 3.197, 15.504], [10.428, 4.427, 18.593], [6.763, 2.039, 17.566]]}, "run_times": ["melt and quench of 2 cells with the learned potential PET-MAD, 64 runs (168 atoms): 3,401 to 5,595 s each on 4 vCPUs (AMD EPYC, Intel Xeon).", "r²SCAN relaxation, 128 runs (168 atoms): 415 to 2,333 s each on 16 vCPUs (AMD EPYC, Intel Xeon).", "HSE06 single point, 4 runs (168 atoms): 967 to 1,011 s each on 16 vCPUs (AMD EPYC)."]}